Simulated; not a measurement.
{"formula": "Y5Rh3", "space_group": "P-1", "property": "orbital make-up of the electronic states", "method": {"name": "r²SCAN, with Löwdin's projections of the states", "program": "our DFT code", "known_error": "In our tests on 61 crystals, our DFT code and VASP agreed within 0.05 eV on a centre and 1 point on a share nine times in ten, but another choice of orbitals often changes a share by 10 to 60% of itself, and typically moves a centre by 0.1 eV, or by 0.3 for an early metal's d and 0.7 for a metal's p."}, "notes": ["Our DFT code projects the states on free atoms' orbitals, made orthogonal by Löwdin's method, and our own script averages over energy, so counts and shares are approximate.", "A shell's centre is the mean energy of the middle 80% of its filled states, over all its element's atoms, and its marks are the means around their 10% and 90% points. Its count includes its share of the bonds, so a formally empty shell has one too.", "Energies are from the Fermi level, and states are counted down to −12 eV, or −17 for Y 4d. A shell may have gaps between its marks, so its centre is a mean and needn't be a level. Weight in a distant band can pull a mark far out, and the centre too.", "Densities of states are of both spins, and are converged to about 5%, except beside narrow peaks and in dips. Those at the Fermi level are averaged over about 0.1 eV, so beside a steep edge they take in its tail.", "The rest of the states lies in shells that aren't named, such as most elements' outer s, or in no orbital, as between the atoms. Most metals' empty p shells aren't projected on, so their neighbours' counts and shares take in part of that weight.", "The d shell of Y is wide enough to take in part of the neighbours' states, so its weight in the filled states and at the Fermi level can be too high."], "caution": "The crystal's structure or ground state is in some doubt; see the notes after the results.", "structure": {"cell": {"a": 6.313, "b": 7.434, "c": 8.607, "alpha": 88.14, "beta": 78.84, "gamma": 78.89}, "sites": [["Y", "2i", 0.0019, 0.2011, 0.1545], ["Y", "2i", 0.1105, 0.3237, 0.74], ["Y", "2i", 0.2685, 0.9512, 0.4611], ["Y", "2i", 0.4056, 0.4051, 0.3178], ["Y", "2i", 0.4327, 0.7934, 0.06], ["Rh", "2i", 0.0419, 0.667, 0.5446], ["Rh", "2i", 0.2374, 0.5023, 0.0046], ["Rh", "2i", 0.3799, 0.9709, 0.7696]], "relaxed_in": "r²SCAN", "starting_structure": "a calculated one from the Alexandria database"}, "values": {"filled_shells": {"Y 4d": {"electrons_per_atom": 1.9, "centre_eV": -2.05, "lower_mark_eV": -3.4, "upper_mark_eV": -0.3}, "Rh 4d": {"electrons_per_atom": 8.5, "centre_eV": -2.6, "lower_mark_eV": -3.4, "upper_mark_eV": -1.7}}, "states_at_the_fermi_level_per_eV_per_atom": 0.75, "mean_states_per_eV_per_atom_in_ranges_from_the_fermi_level": {"−1.5 to 0 eV": 0.54, "−0.3 to 0 eV": 0.65, "0 to 0.3 eV": 0.75, "0 to 1.5 eV": 0.99}, "shares_at_the_fermi_level_percent": {"Y 4d": 69, "Rh 4d": 13, "the rest": 18}, "states_at_the_fermi_level_per_eV_per_atom_of_its_element": {"Y 4d": 0.83, "Rh 4d": 0.25}}, "ground_state": {"method": "r²SCAN", "program": "our DFT code", "energy_above_hull_meV_per_atom": 20, "magnetic_order": "none"}, "notes_on_the_results": {"notes": ["Within 1.5 eV of the Fermi level the density of states, per eV and atom and averaged over about 0.1 eV, is highest (1.25) at +0.85 eV. Within 1.5 eV of the Fermi level it is lowest (0.40) at −0.80 eV.", "The remaining notes are on the crystal's structure and ground state.", "The crystal lies 20 meV per atom above another structure of this formula, one built by analogy with a form of Y₅Ir₃, in space group P4/ncc."]}, "run_times": {"this_property": ["Our DFT code, r²SCAN single point with density of states (16 atoms, 150 k-points, 792-point k-mesh for the density of states): 2.1 min on 16 vCPUs (Intel Xeon)."]}}